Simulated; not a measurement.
{"formula": "YCo3H2", "space_group": "R-3m", "property": "orbital make-up of the electronic states", "method": {"name": "r²SCAN, with Löwdin's projections of the states", "program": "our DFT code", "known_error": "In our tests on 61 crystals, our DFT code and VASP agreed within 0.05 eV on a centre and 1 point on a share nine times in ten, but another choice of orbitals often changes a share by 10 to 60% of itself, and typically moves a centre by 0.1 eV, or by 0.3 for an early metal's d and 0.7 for a metal's p."}, "notes": ["Our DFT code projects the states on free atoms' orbitals, made orthogonal by Löwdin's method, and our own script averages over energy, so counts and shares are approximate.", "A shell's centre is the mean energy of the middle 80% of its filled states, over all its element's atoms, and its marks are the means around their 10% and 90% points. Its count includes its share of the bonds, so a formally empty shell has one too.", "Energies are from the Fermi level, and states are counted down to −12 eV, or −17 for Y 4d. A shell may have gaps between its marks, so its centre is a mean and needn't be a level. Weight in a distant band can pull a mark far out, and the centre too.", "Densities of states are of both spins, and are converged to about 5%, except beside narrow peaks and in dips. Those at the Fermi level are averaged over about 0.1 eV, so beside a steep edge they take in its tail.", "The rest of the states lies in shells that aren't named, such as most elements' outer s, or in no orbital, as between the atoms. Most metals' empty p shells aren't projected on, so their neighbours' counts and shares take in part of that weight.", "The d shell of Y is wide enough to take in part of the neighbours' states, so its weight in the filled states and at the Fermi level can be too high.", "The remaining notes are on the crystal's structure and ground state.", "r²SCAN can give a metal moments that are too large, or that the real one lacks, and can choose the wrong order.", "r²SCAN puts the magnetic metals Cr, Fe and Co too low in energy beside many of their compounds, so this crystal's energy above the hull may be too high."], "structure": {"cell": {"a": 4.927, "c": 27.603}, "sites": [["Y", "3a", 0, 0, 0], ["Y", "6c", 0, 0, 0.129], ["Co", "3b", 0, 0, 0.5], ["Co", "6c", 0, 0, 0.3283], ["Co", "18h", 0.164, 0.836, 0.4047], ["H", "18h", 0.1648, 0.8352, 0.4674]], "relaxed_in": "r²SCAN", "starting_structure": "a calculated one from the Materials Project"}, "values": {"filled_shells": {"Y 4d": {"electrons_per_atom": 2.3, "centre_eV": -3.26, "lower_mark_eV": -6.9, "upper_mark_eV": -0.7}, "Co 3d": {"electrons_per_atom": 7.8, "centre_eV": -2.55, "lower_mark_eV": -4.4, "upper_mark_eV": -0.9}, "H 1s": {"electrons_per_atom": 1.2, "centre_eV": -6.52, "lower_mark_eV": -8.8, "upper_mark_eV": -3.1}}, "states_at_the_fermi_level_per_eV_per_atom": 0.27, "mean_states_per_eV_per_atom_in_ranges_from_the_fermi_level": {"−1.5 to 0 eV": 0.65, "−0.3 to 0 eV": 0.46, "0 to 0.3 eV": 0.35, "0 to 1.5 eV": 0.63}, "shares_at_the_fermi_level_percent": {"Co 3d": 66, "Y 4d": 15, "H 1s": 1, "the rest": 18}, "states_at_the_fermi_level_per_eV_per_atom_of_its_element": {"Y 4d": 0.23, "Co 3d": 0.35, "H 1s": 0.012}}, "ground_state": {"method": "r²SCAN", "program": "our DFT code", "energy_above_hull_meV_per_atom": 201, "magnetic_order": "ferrimagnetic"}, "notes_on_the_results": {"notes": ["Within 1.5 eV of the Fermi level the density of states, per eV and atom and averaged over about 0.1 eV, is highest (1.00) at the lower end of that range. Within 1.5 eV of the Fermi level it is lowest (0.26) at +0.05 eV."]}, "run_times": {"this_property": ["Our DFT code, r²SCAN single point with density of states (18 atoms, 9×9×9 k-mesh, 16×16×16 k-mesh for the density of states, spin-polarised): 2.2 min on 16 vCPUs (AMD EPYC)."]}}